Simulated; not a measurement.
{"formula": "CuCoS4", "space_group": "P2/m", "property": "magnetic ground state among collinear orders", "method": {"name": "r²SCAN", "program": "dft", "known_error": "On metals of V to Ni other than oxides and halides in our tests, it told rightly whether a magnet has a net moment or is an antiferromagnet in 82 of 96, made strong magnets' net moments 14% too large on average, and gave moments to 13 of 22 that have no magnetic order. Its competing phases and elements may have used any of our builds. Put on one zero, their energies agreed within 0.13 meV per atom in nine of ten, but about one magnetic run in fifty ended in another state."}, "notes": ["The moments are spins alone, and a site's is that within a sphere whose radius is about 0.4 of its atom's shortest bond.", "The polarisation is averaged over about 0.1 eV.", "Moments that are too large can reverse the polarisation's sign, as they do in iron.", "In our tests r²SCAN made most magnetic metals' net moments too large, a few by over half. A weak moment can be several times too large, and even a large one may not be real.", "Without a U, r²SCAN can turn an insulating sulfide or selenide with moments into a metal, as r²SCAN did GaV₄S₈ in our tests, though most such metals had no gap in HSE06 either."], "caution": "Some of these results are doubtful; see the notes after them.", "values": {"magnetic_order": "ferromagnetic", "kind_of_order_is_decided_in_this_method": true, "net_moment_μB_per_formula_unit": 1.12, "magnetisation_T": 0.14, "site_moments_μB": {"Co": 1.23}, "spin_polarisation_at_fermi_level_percent": 17, "list_of_orders": [{"order": "parallel spins", "energy_meV_per_magnetic_atom": 0}, {"order": "spins opposed in all of the Co–Co pairs at 3.55 Å, all at 4.63 Å and none at 5.63 Å", "energy_meV_per_magnetic_atom": 7.6}, {"order": "spins opposed in all of the Co–Co pairs at 3.55 Å, all at 4.63 Å and half at 5.63 Å", "energy_meV_per_magnetic_atom": 10.8}, {"order": "spins opposed in all of the Co–Co pairs at 3.55 Å, all at 4.63 Å and all at 5.63 Å", "energy_meV_per_magnetic_atom": 15.2}]}, "structure": {"cell": {"a": 4.635, "b": 3.55, "c": 5.627, "beta": 90.07}, "sites": [["Cu", "1a", 0, 0, 0], ["Co", "1h", 0.5, 0.5, 0.5], ["S", "2m", 0.1871, 0, 0.6009], ["S", "2n", 0.3312, 0.5, 0.1179]], "relaxed_in": "r²SCAN", "starting_structure": "a calculated one from the Open Quantum Materials Database"}, "ground_state": {"method": "r²SCAN", "program": "dft", "energy_above_hull_meV_per_atom": 44}, "notes_on_the_results": {"notes": ["By their coarse meshes of k-points, the list's energies can be several meV off.", "Another structure of this formula, one from the Materials Project in space group P2_1/c, lies 8 meV per atom below the crystal.", "This is the lowest state found from 15 collinear starts. The list's distances and energies, per Co, are from rougher runs with fewer k-points, on the structure relaxed from parallel spins. With the two compared states relaxed and with the full k-points, the best other state lies 7.3 meV per Co higher. The list leaves out further states, from +24 up."]}}